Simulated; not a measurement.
{"formula": "KNiF3", "space_group": "Pm-3m", "property": "the elastic constants, and the bulk, shear and Young's moduli", "method": {"name": "small strains, starting from the crystal as relaxed in r²SCAN+D3", "program": "our DFT code", "run_in": "r²SCAN+D3", "as_run": ["Our DFT code strained the relaxed crystal, in r²SCAN+D3."], "in_general": "The cell is strained slightly along each independent direction, its atoms are relaxed, and the elastic constants are read from the stresses, in the ground state's own method and magnetic order. The moduli are Hill's means for a dense polycrystal at 0 K. They say how a perfect crystal gives at first, and nothing of when it yields or breaks. Our DFT code, VASP or ABINIT gives the forces and stresses, and our own scripts fit the constants to them. Outside our DFT code they also relax the atoms, and they correct VASP's stress for its cutoff."}, "notes": ["Our DFT code strained the relaxed crystal, in r²SCAN+D3."], "structure": {"cell": {"a": 3.982}, "sites": [["K", "1a", 0, 0, 0], ["Ni", "1b", 0.5, 0.5, 0.5], ["F", "3c", 0, 0.5, 0.5]], "relaxed_in": "r²SCAN+D3", "starting_structure": "a measured one from the Crystallography Open Database"}, "values": {"bulk_modulus_in_GPa": 92, "shear_modulus_in_GPa": 48, "Young's_modulus_in_GPa": 123}, "notes_on_the_results": {"notes": ["Elastic constants in GPa (atoms relaxed under strains of about 1%): C₁₁ = 178, C₁₂ = 49.3, C₄₄ = 39.4.", "A polycrystal, by Hill's mean: bulk modulus 92.3 GPa, shear modulus 48.1 GPa, Young's modulus 123 GPa, Poisson's ratio 0.28."]}, "run_times": {"this_calculation": ["Our DFT code, r²SCAN+D3 relaxation in a fixed cell for the elastic constants, 2 runs (10 atoms, 5×5×5 k-mesh, spin-polarised, 1 step): 4 to 5 s each on 16 vCPUs (AMD EPYC).", "Our DFT code, r²SCAN+D3 relaxation in a fixed cell for the elastic constants (10 atoms, 5×5×5 k-mesh, spin-polarised, 1 step): 5 s on 4 vCPUs (AMD EPYC).", "Together these used 2.7 vCPU-minutes."]}}